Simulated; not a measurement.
{"formula": "Sr2SnO4", "space_group": "Pbam", "property": "Bader charges", "method": {"name": "r²SCAN, with Bader's analysis of the density", "program": "our DFT code", "known_error": "In our tests on over 100 crystals, our DFT code's and VASP's mean charges of an element differed by 0.01 e in the median, and by about 0.3 e at most, in perchlorates, where our DFT code's match a calculation with all the electrons."}, "notes": ["A Bader charge is not an oxidation state: in a salt it's usually smaller, and in an alloy it also counts how the atoms share the space.", "Our own script averages the atoms' charges, and gives any maximum of the density on a bond between two like atoms of a non-metal or metalloid to those atoms.", "The values leave out spin–orbit coupling.", "The remaining notes are on the crystal's structure and ground state.", "The gap in r²SCAN is typically 20 to 30% too narrow, by our tests."], "values": {"mean_charges_e": {"Sr": 1.58, "Sn": 2.46, "O": -1.4}, "mean_basin_volumes_Å3": {"Sr": 16.4, "Sn": 10.9, "O": 15.0}}, "structure": {"cell": {"a": 6.088, "b": 10.101, "c": 3.371}, "sites": [["Sr", "4g", 0.0705, 0.3199, 0], ["Sn", "2b", 0, 0, 0.5], ["O", "4g", 0.2133, 0.0499, 0], ["O", "4h", 0.1289, 0.8154, 0.5]], "relaxed_in": "r²SCAN", "starting_structure": "a calculated one from the Alexandria database"}, "ground_state": {"method": "r²SCAN", "program": "our DFT code", "energy_above_hull_meV_per_atom": 36, "magnetic_order": "none"}, "notes_on_the_results": {"notes": ["The remaining notes are on the crystal's structure and ground state.", "The crystal lies 36 meV per atom above another structure of this formula, one from the Materials Project in space group P4_2/ncm."]}, "run_times": {"this_property": ["Our DFT code, r²SCAN single point with Bader charges (14 atoms, 180 k-points): 18 s on 4 vCPUs (AMD EPYC)."]}}